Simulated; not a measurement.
{"formula": "EuAl2Si2", "space_group": "P-3m1", "property": "plasma frequency and Fermi velocity", "method": {"name": "r²SCAN", "program": "The DFT code and BoltzTraP2 26.3.1", "known_error": "In our tests on 28 metals, its plasma frequencies missed the measured ones by 13% in the median and were mostly too high, most of all in the magnets Fe and FeSn, at 1.7 and 2.6 times the measured."}, "notes": ["BoltzTraP2 interpolated the bands from 231 irreducible k-points. The sums over the Fermi surface are at 300 K, without spin–orbit coupling. The plasma frequency is Drude's, unscreened. All electrons are taken to have one mean free path λ, which isn't calculated. Correlations that make electrons heavier are left out.", "These are the figures of the magnetic order that is given, and can change much with that order.", "The remaining notes are on the crystal's structure and ground state.", "r²SCAN puts Eu's filled 4f levels too high, which narrows the gap of a compound of divalent Eu or closes it, and its volume can be 5% too small.", "r²SCAN can choose the wrong magnetic order in a metal."], "caution": "The crystal's structure or ground state is in some doubt; see the notes after the results.", "values": {"plasma_frequency_eV": 2.43, "rms_fermi_velocity_1e5_m_per_s": 3.86, "resistivity_times_mean_free_path_1e-16_ohm_m2": 37.8, "lowest_plasma_frequency_eV": 1.58, "highest_plasma_frequency_eV": 2.76, "resistivity_times_mean_free_path_along_best_axis_1e-16_ohm_m2": 31.4, "resistivity_times_mean_free_path_along_worst_axis_1e-16_ohm_m2": 63.6, "spin_polarisation_of_current_percent": 38}, "structure": {"cell": {"a": 4.178, "c": 7.094}, "sites": [["Eu", "1a", 0, 0, 0], ["Al", "2d", "1/3", "2/3", 0.3693], ["Si", "2d", "1/3", "2/3", 0.7317]], "relaxed_in": "r²SCAN", "starting_structure": "a measured one from the Crystallography Open Database"}, "ground_state": {"method": "r²SCAN", "program": "dft", "energy_above_hull_meV_per_atom": 0, "magnetic_order": "ferromagnetic", "kind_of_order_is_decided_in_this_method": false}, "notes_on_the_results": {"notes": ["The plasma frequency is 2.76 eV in the ab plane and 1.58 along c, with a root mean square of 2.43.", "The resistivity times λ is 31.4 × 10⁻¹⁶ Ω m² in the ab plane and 63.6 along c, with a harmonic mean of 37.8.", "The mean plasma frequency is 2.02 eV for the majority spin and 1.35 eV for the minority spin, which add in squares. In these sums the two spins have 0.28 and 0.05 states per eV and atom, with root-mean-square velocities of 3.46 and 5.69 × 10⁵ m/s. With one relaxation time, the current's spin polarisation is 38%, in favour of the majority spin.", "The remaining notes are on the crystal's structure and ground state.", "Learned potentials relaxed some other structures of this formula and put them higher, and DFT didn't calculate them, so one may still be lower.", "The magnetic order is undecided, since the lowest states are too close to rank with confidence."]}, "run_times": {"this_property": ["r²SCAN single point with band energies, 3 runs (5 atoms, 1,176 k-points, spin-polarised): from 7 s (bands at 231 k-points) to 13 s (bands at 320 k-points) on 16 vCPUs (AMD EPYC), summing to 29 s.", "BoltzTraP2, band interpolation and Boltzmann transport, 2 runs (5 atoms): 14 s (12 bands, 94 irreducible k-points) and 15 s (13 bands, 231 irreducible k-points) on 4 vCPUs (AMD EPYC).", "Together these used 9.7 vCPU-minutes."]}}